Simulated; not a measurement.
{"material": "Cu(111) on TaB(101) (CrB structure)", "family": "metal films on borides", "design": {"metal": "Cu(111)", "substrate": "TaB(101)"}, "interface": "Cu(111) on TaB(101) (CrB structure)", "metal_structure": "fcc", "model": "A clean film on a clean face, at 0 K. It is strained to a common cell with at least six of its atoms to a layer, and never to a smaller one or a multiple of that, even where the two lattices match, so it usually meets the face at many different sites. The work of adhesion is the work to part them, or twice the metal's surface energy if that is less. The contact angle follows from it by the Young–Dupré equation.", "method": "r²SCAN+rVV10 with PAW at 450 eV, in the DFT code. The learned potential PET-MAD searched for the face's reconstruction and the film's placing, and DFT relaxed the lowest that it found, with the ceramic's lower half held and the film's outer layers rigid. There is no dipole correction. Each material's crystal and surface energy, and an insulator's band edges, were calculated once beforehand, and aren't among this design's timed runs.", "check_against_measurements": {"summary": "The work of adhesion was compared with published wetting, mostly read at second hand (Samsonov 1973, Passerone 2006 and 2007, and others). Nearly all is of liquid drops, whose works were divided by 0.78, the median ratio of the liquids' measured tensions to the calculated surface energies. On 18 pairs, changes were 1.21 J/m² off, against 1.36 for predicting none. All 18 were calculated to wet fully, though 13 were measured at over 90°, perhaps on oxidised faces. Each value is then twice the metal's surface energy, whatever the substrate. With one disputed pair, Cu on TiB₂, the method is no better than predicting no change. The height is unchecked. Those pairs are all on TiB₂, ZrB₂ and HfB₂, so the other borides are unchecked, as are films of Sb, Bi and compounds.", "properties": {"work of adhesion": {"bar": "missed, with an error in a change of 1.21 J/m² where at most 0.45 was allowed, and 55% of signs right where 80% were needed", "least_change_taken_as_resolved": "1.3 J/m²"}}}, "work_of_adhesion_J_per_m2": 3.5, "work_to_part_J_per_m2": 3.5, "work_to_part_before_sides_relax_J_per_m2": 4.59, "work_to_part_by_PET_MAD_J_per_m2": 3.02, "given_back_as_sides_relax_J_per_m2": {"film": 0.92, "ceramic": 0.16}, "contact_angle_degrees": 27, "metal_surface_energy_J_per_m2": 1.85, "ceramic_surface_energy_mean_of_both_faces_J_per_m2": 3.74, "first_layer_above_highest_ceramic_atom_angstrom": 1.55, "first_layer_to_nearest_ceramic_atom": {"Cu–Ta": {"least_angstrom": 2.53, "mean_angstrom": 2.64, "film_atoms": 14, "film_atoms_near_the_least": 14, "near_means_within_angstrom": 0.35}, "Cu–B": {"least_angstrom": 2.14, "mean_angstrom": 2.28, "film_atoms": 14, "film_atoms_near_the_least": 14, "near_means_within_angstrom": 0.35}}, "in_the_top_angstrom_of_a_cell_of_the_bare_face": "4 B and 2 Ta", "area_angstrom2": 78.7, "film_principal_strains": [0.0415, -0.0166], "angle_as_laid_between_film_shortest_in_plane_bond_and_face_shortest_repeat_degrees": 28.6, "k_mesh": [6, 2, 1], "crystals": ["TaB is indexed in Cmcm, with a = 3.272 Å, b = 8.666 Å, c = 3.150 Å, as DFT relaxed it. It started from the Crystallography Open Database's entry 2310099, which PET-MAD relaxed first."], "structure_relaxed_by_PET_MAD": {"cell_angstrom": [[4.542, 0.0, 0.0], [0.0, 17.332, 0.0], [0.0, 0.0, 26.926]], "elements": ["Ta", "Ta", "Ta", "Ta", "B", "B", "B", "B", "Ta", "Ta", "Ta", "Ta", "B", "B", "B", "B", "Ta", "Ta", "B", "B", "Ta", "Ta", "B", "B", "Ta", "Ta", "Ta", "Ta", "B", "B", "B", "B", "Ta", "Ta", "Ta", "Ta", "B", "B", "B", "B", "Ta", "Ta", "Ta", "Ta", "B", "B", "B", "B", "Ta", "Ta", "Ta", "Ta", "B", "B", "B", "B", "Ta", "Ta", "Ta", "Ta", "B", "B", "B", "B", "Cu", "Cu", "Cu", "Cu", "Cu", "Cu", "Cu", "Cu", "Cu", "Cu", "Cu", "Cu", "Cu", "Cu", "Cu", "Cu", "Cu", "Cu", "Cu", "Cu", "Cu", "Cu", "Cu", "Cu", "Cu", "Cu", "Cu", "Cu", "Cu", "Cu", "Cu", "Cu", "Cu", "Cu", "Cu", "Cu", "Cu", "Cu", "Cu", "Cu", "Cu", "Cu", "Cu", "Cu", "Cu", "Cu", "Cu", "Cu", "Cu", "Cu", "Cu", "Cu", "Cu", "Cu", "Cu", "Cu"], "positions_angstrom": [[0.65, 5.607, 5.518], [0.65, 14.273, 5.518], [2.921, 7.39, 5.521], [2.921, 16.056, 5.521], [0.67, 8.063, 5.5], [0.67, 16.729, 5.5], [2.941, 4.934, 5.5], [2.941, 13.6, 5.5], [1.836, 1.223, 6.586], [1.836, 9.889, 6.586], [4.107, 3.11, 6.587], [4.107, 11.776, 6.587], [1.848, 3.743, 6.371], [1.848, 12.409, 6.371], [4.12, 0.589, 6.371], [4.12, 9.255, 6.371], [0.726, 7.393, 7.738], [0.726, 16.059, 7.738], [0.72, 4.866, 7.72], [0.72, 13.532, 7.72], [2.997, 5.606, 7.738], [2.997, 14.272, 7.738], [2.991, 8.133, 7.721], [2.991, 16.799, 7.721], [4.168, 1.262, 8.835], [4.168, 9.928, 8.835], [1.897, 3.072, 8.835], [1.897, 11.738, 8.835], [4.168, 3.812, 8.835], [4.168, 12.478, 8.835], [1.897, 0.522, 8.835], [1.897, 9.188, 8.835], [0.782, 5.605, 10.004], [0.792, 14.252, 10.005], [3.065, 7.414, 10.004], [3.054, 16.061, 10.003], [0.795, 8.144, 10.001], [0.784, 16.791, 10.013], [3.054, 4.874, 10.012], [3.066, 13.521, 10.0], [1.954, 1.245, 11.118], [1.983, 9.937, 11.104], [4.227, 3.088, 11.118], [4.256, 11.728, 11.103], [1.962, 3.828, 11.109], [1.984, 12.458, 11.109], [4.232, 0.504, 11.11], [4.255, 9.207, 11.109], [3.121, 5.608, 12.303], [3.139, 14.193, 12.271], [0.87, 7.472, 12.272], [0.851, 16.056, 12.304], [3.153, 8.171, 12.275], [3.12, 16.78, 12.293], [0.848, 4.886, 12.289], [0.88, 13.495, 12.274], [4.251, 1.261, 13.313], [4.362, 9.935, 13.35], [1.981, 3.073, 13.313], [2.09, 11.73, 13.352], [4.276, 3.773, 13.425], [4.378, 12.396, 13.359], [2.004, 0.557, 13.422], [2.106, 9.267, 13.359], [7.734, 13.434, 15.172], [4.861, 11.628, 15.338], [7.724, 15.783, 14.277], [5.476, 14.155, 14.353], [7.662, 17.747, 15.505], [5.423, 16.538, 15.073], [7.795, 20.116, 15.521], [5.524, 18.875, 15.521], [7.695, 22.456, 15.076], [5.391, 21.244, 15.506], [7.749, 24.837, 14.354], [5.454, 23.205, 14.269], [7.138, 27.361, 15.337], [5.463, 25.556, 15.168], [4.34, 12.743, 17.38], [6.651, 11.485, 17.238], [4.324, 15.135, 16.833], [6.562, 13.947, 17.235], [4.531, 17.553, 17.387], [6.702, 16.359, 17.293], [4.549, 20.093, 17.486], [6.82, 18.889, 17.486], [4.423, 22.623, 17.295], [6.799, 21.428, 17.389], [4.279, 25.037, 17.225], [6.578, 23.848, 16.831], [4.376, 27.5, 17.24], [6.605, 26.24, 17.377], [5.903, 12.681, 19.37], [3.632, 11.443, 19.37], [5.903, 15.157, 19.37], [3.632, 13.919, 19.37], [5.903, 17.633, 19.37], [3.632, 16.395, 19.37], [5.903, 20.109, 19.37], [3.632, 18.871, 19.37], [5.903, 22.585, 19.37], [3.632, 21.347, 19.37], [5.903, 25.061, 19.37], [3.632, 23.823, 19.37], [5.903, 27.537, 19.37], [3.632, 26.299, 19.37], [7.417, 12.681, 21.426], [5.146, 11.443, 21.426], [7.417, 15.157, 21.426], [5.146, 13.919, 21.426], [7.417, 17.633, 21.426], [5.146, 16.395, 21.426], [7.417, 20.109, 21.426], [5.146, 18.871, 21.426], [7.417, 22.585, 21.426], [5.146, 21.347, 21.426], [7.417, 25.061, 21.426], [5.146, 23.823, 21.426], [7.417, 27.537, 21.426], [5.146, 26.299, 21.426]]}, "structure_relaxed_by_DFT": {"cell_angstrom": [[4.542, 0.0, 0.0], [0.0, 17.332, 0.0], [0.0, 0.0, 26.926]], "elements": ["Ta", "Ta", "Ta", "Ta", "B", "B", "B", "B", "Ta", "Ta", "Ta", "Ta", "B", "B", "B", "B", "Ta", "Ta", "B", "B", "Ta", "Ta", "B", "B", "Ta", "Ta", "Ta", "Ta", "B", "B", "B", "B", "Ta", "Ta", "Ta", "Ta", "B", "B", "B", "B", "Ta", "Ta", "Ta", "Ta", "B", "B", "B", "B", "Ta", "Ta", "Ta", "Ta", "B", "B", "B", "B", "Ta", "Ta", "Ta", "Ta", "B", "B", "B", "B", "Cu", "Cu", "Cu", "Cu", "Cu", "Cu", "Cu", "Cu", "Cu", "Cu", "Cu", "Cu", "Cu", "Cu", "Cu", "Cu", "Cu", "Cu", "Cu", "Cu", "Cu", "Cu", "Cu", "Cu", "Cu", "Cu", "Cu", "Cu", "Cu", "Cu", "Cu", "Cu", "Cu", "Cu", "Cu", "Cu", "Cu", "Cu", "Cu", "Cu", "Cu", "Cu", "Cu", "Cu", "Cu", "Cu", "Cu", "Cu", "Cu", "Cu", "Cu", "Cu", "Cu", "Cu", "Cu", "Cu"], "positions_angstrom": [[0.65, 5.607, 5.518], [0.65, 14.273, 5.518], [2.921, 7.39, 5.521], [2.921, 16.056, 5.521], [0.67, 8.063, 5.5], [0.67, 16.729, 5.5], [2.941, 4.934, 5.5], [2.941, 13.6, 5.5], [1.836, 1.223, 6.586], [1.836, 9.889, 6.586], [4.107, 3.11, 6.587], [4.107, 11.776, 6.587], [1.848, 3.743, 6.371], [1.848, 12.409, 6.371], [4.12, 0.589, 6.371], [4.12, 9.255, 6.371], [0.726, 7.393, 7.738], [0.726, 16.059, 7.738], [0.72, 4.866, 7.72], [0.72, 13.532, 7.72], [2.997, 5.606, 7.738], [2.997, 14.272, 7.738], [2.991, 8.133, 7.721], [2.991, 16.799, 7.721], [4.168, 1.262, 8.835], [4.168, 9.928, 8.835], [1.897, 3.072, 8.835], [1.897, 11.738, 8.835], [4.168, 3.812, 8.835], [4.168, 12.478, 8.835], [1.897, 0.522, 8.835], [1.897, 9.188, 8.835], [0.787, 5.607, 10.005], [0.8, 14.253, 10.003], [3.07, 7.411, 10.003], [3.058, 16.057, 10.005], [0.798, 8.152, 10.0], [0.782, 16.796, 10.012], [3.054, 4.868, 10.011], [3.07, 13.512, 10.0], [1.959, 1.247, 11.11], [1.995, 9.94, 11.099], [4.23, 3.084, 11.11], [4.266, 11.723, 11.099], [1.964, 3.828, 11.093], [1.993, 12.458, 11.096], [4.235, 0.503, 11.092], [4.264, 9.205, 11.096], [3.116, 5.594, 12.282], [3.148, 14.194, 12.261], [0.877, 7.468, 12.26], [0.845, 16.069, 12.282], [3.154, 8.179, 12.268], [3.114, 16.786, 12.295], [0.843, 4.875, 12.294], [0.883, 13.483, 12.268], [4.262, 1.263, 13.286], [4.376, 9.93, 13.322], [1.99, 3.066, 13.286], [2.105, 11.731, 13.32], [4.287, 3.78, 13.42], [4.393, 12.404, 13.363], [2.016, 0.549, 13.421], [2.122, 9.256, 13.362], [7.796, 13.417, 15.088], [4.904, 11.616, 15.291], [7.721, 15.764, 14.242], [5.513, 14.167, 14.308], [7.653, 17.743, 15.431], [5.423, 16.535, 15.006], [7.814, 20.11, 15.444], [5.544, 18.879, 15.443], [7.694, 22.455, 15.006], [5.38, 21.246, 15.432], [7.782, 24.825, 14.307], [5.448, 23.225, 14.24], [7.169, 27.374, 15.29], [5.522, 25.569, 15.089], [4.343, 12.738, 17.293], [6.664, 11.493, 17.158], [4.323, 15.142, 16.796], [6.563, 13.947, 17.122], [4.527, 17.577, 17.288], [6.695, 16.364, 17.213], [4.548, 20.091, 17.389], [6.819, 18.894, 17.389], [4.423, 22.621, 17.213], [6.798, 21.407, 17.289], [4.294, 25.037, 17.124], [6.595, 23.842, 16.8], [4.393, 27.491, 17.154], [6.617, 26.247, 17.292], [5.905, 12.684, 19.255], [3.634, 11.446, 19.255], [5.905, 15.16, 19.255], [3.634, 13.922, 19.255], [5.905, 17.636, 19.255], [3.634, 16.398, 19.255], [5.905, 20.112, 19.255], [3.634, 18.874, 19.255], [5.905, 22.588, 19.255], [3.634, 21.35, 19.255], [5.905, 25.064, 19.255], [3.634, 23.826, 19.255], [5.905, 27.54, 19.255], [3.634, 26.302, 19.255], [7.419, 12.684, 21.311], [5.148, 11.446, 21.311], [7.419, 15.16, 21.311], [5.148, 13.922, 21.311], [7.419, 17.636, 21.311], [5.148, 16.398, 21.311], [7.419, 20.112, 21.311], [5.148, 18.874, 21.311], [7.419, 22.588, 21.311], [5.148, 21.35, 21.311], [7.419, 25.064, 21.311], [5.148, 23.826, 21.311], [7.419, 27.54, 21.311], [5.148, 26.302, 21.311]]}, "run_times": ["search of a film's placings with PET-MAD (120 atoms): 161 s on 16 vCPUs (AMD EPYC).", "r²SCAN+rVV10 relaxation of a slab, 5 runs (56 to 120 atoms): 61 to 1,098 s each on 16 vCPUs (AMD EPYC)."]}